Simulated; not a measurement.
{"formula": "Ti3SnH", "space_group": "Pm-3m", "property": "optical response and colour of a metal", "method": {"name": "r²SCAN", "program": "dft", "known_error": "In our tests on 21 metals, its reflectance near 633 nm missed the measured one by 4 percentage points in the median, but by 19 to 28 in copper, TiN and AuAl₂, and in an earlier test by 38 in VN."}, "notes": ["The spectrum is that of independent particles, without local fields or spin–orbit coupling. The free electrons' damping isn't calculated, but taken as 0.1 eV. The transitions between bands are smeared by 0.1 eV, and their lifetimes, which would smooth peaks and dips, are left out.", "A reflectance is a flat surface's at normal incidence, and the colour is that of its mirror reflection in daylight. They and ε are means over polarisations. The film is free-standing and has that mean ε, and the sunlight is AM1.5G. The sphere is far smaller than the wavelength, and a value for a range is a mean over photon energy. The dip is the lowest clear local minimum from 390 to 750 nm, and its place is only rough.", "These are the figures of the magnetic order that is given, and can change much with that order. The plasma energy and colour can be far off if the moments are false. Its magnetic order, with its orbitals, has less symmetry than the structure, and so adds to any difference between polarisations. Domains, or warmth, would average that part out.", "The lowest plasmon is taken as the first energy at which ε₁ rises through zero with an ε₂ under 2, or under 5 if that zero is sharp. The strongest peak of energy loss can lie far higher. Over 8 eV ε₁ often grazes zero, so the plasmon can be many eV wide, and another zero could have counted. Its energy hasn't been tested against measurement."], "caution": "The crystal's structure or ground state is in some doubt; see the notes after the results.", "structure": {"cell": {"a": 4.167}, "sites": [["Ti", "3c", 0, 0.5, 0.5], ["Sn", "1a", 0, 0, 0], ["H", "1b", 0.5, 0.5, 0.5]], "relaxed_in": "r²SCAN", "starting_structure": "a calculated one from the Materials Project"}, "values": {"unscreened_plasma_energy_of_free_electrons_eV": 2.14, "lowest_plasmon_eV": 16.61, "interband_onset_eV": null, "reflectance_percent": {"450 nm": 48, "550 nm": 54, "633 nm": 50, "650 nm": 50}, "permittivity_at_633_nm": {"ε1": 3.1, "ε2": 19}, "dip_in_reflectance": {"wavelength_nm": 670, "reflectance_percent": 49}, "interband_ε2": {"0.5 eV": 74, "0.75 eV": 47, "1 eV": 36, "1.25 eV": 27, "1.5 eV": 21, "2 eV": 19, "3 eV": 9.3, "5 eV": 8.0}, "colour_CIELAB": {"L*": 78, "a*": -4, "b*": 5, "C*": 6}, "sunlight_absorbed_by_an_opaque_piece_percent": 45, "daylight_through_a_10_nm_film_percent": 24, "width_of_hyperbolic_range_eV": null, "absorption_of_a_small_sphere_in_water_um2_per_um3": {"400 to 700 nm": 18, "700 to 1350 nm": 6.0}, "mean_interband_ε2_from_800_to_2500_nm": 38}, "ground_state": {"method": "r²SCAN", "program": "dft", "energy_above_hull_meV_per_atom": 0, "magnetic_order": "antiferromagnetic", "kind_of_order_is_decided_in_this_method": false}, "notes_on_the_results": {"notes": ["The DFT code found the electrons' ground state again for the spectrum, with its own PAW datasets, at the structure that an earlier build had relaxed. The spectrum's ε₁ includes, at each photon energy, the part from the empty bands above those that are summed, and from the atoms' cores where their datasets allow that.", "The mean ε₁ first rises through zero at 1.65 eV, but with an ε₂ of 19 that is too damped to count as a plasmon. The lowest zero that is sharp, or has little loss, is the plasmon at 16.61 eV.", "Up to 8 eV, the mean ε₂ of the transitions between bands has a local peak of 9.3 at 6.2 eV. It is already over 1 at 0.3 eV, the lowest energy that is looked at, so no onset is given. A clear window, in which it stays under 1 just above the plasmon, is looked for only where the plasmon lies under 5 eV.", "At 633 nm, depending on the polarisation, the reflectance runs from 49 to 52%, a contrast of 3 points.", "The absorption of a small sphere of it in water has no strong, clear peak between 0.5 and 5 eV, but rises to 49 μm² per μm³ by 5 eV. The sphere's plasmon needs ε₁ near −3.5 and a small ε₂.", "From 1.44 eV to 1.72 eV, ε₁ is negative for one polarisation and positive for another, and that is the widest of several such stretches. But to count as hyperbolic it has to be larger in size than ε₂ in both, and no such range is 0.05 eV wide. Within that stretch it comes nearest at 1.60 eV, where ε is −2.1 + 20i at 45° from b and 3.2 + 20i at 55° from a.", "The order of its spins splits polarisations that the structure makes alike, so its contrast between polarisations and any hyperbolic range may owe something to that order, and aren't given as values.", "The remaining notes are on the crystal's structure and ground state.", "The magnetic order is undecided, since the lowest states are too close to rank with confidence. DFT often gives a metal weak moments that the real one lacks, so this one's may not be real.", "In its magnetic order, a distortion strains the crystal by up to 0.4%, which is averaged out in the structure that is given."]}, "run_times": {"this_property": ["r²SCAN single point with independent-particle optics (10 atoms, 9×9×9 k-mesh, 76 empty bands, k·p interpolation between the k-points, spin-polarised): 2.5 min on 16 vCPUs (Intel Xeon)."]}}